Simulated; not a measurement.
{"formula": "Nd2O2Se", "space_group": "P-3m1", "property": "Seebeck coefficient against doping and temperature", "of": {"carriers": "holes"}, "method": {"name": "Boltzmann equation at a constant relaxation time, on HSE06's bands without spin–orbit coupling, as our own script fitted them to its levels and r²SCAN's", "program": "Our DFT code and BoltzTraP2 26.3.1", "known_error": "In our only tests with gaps over 1 eV in r²SCAN, on three oxides and TiCoSb, whose gaps reach 2.2 eV, it fell short of all 14 measured coefficients, typically by a third. Those tests were with spin–orbit coupling."}, "notes": ["BoltzTraP2 interpolated the bands from 222 k-points that symmetry leaves distinct, and misses further points near the edges by about 2 meV.", "Each mass is that of one parabolic band with as many holes and the same conductivity or Seebeck coefficient.", "The values without an axis are for grains of all orientations side by side.", "While one sign of carrier conducts, the coefficient depends on how the relaxation time changes with energy, and not on its length. The second set of values has scattering in proportion to the density of states, which in doped crystals missed measurements by more, nearly always falling short, and sometimes had the wrong sign.", "The highest power factor is sought among the dopings of 10¹⁷ to 10²¹ per cm³ that give the coefficient the carriers' own sign, and leave the Fermi level within 0.5 eV of the gap.", "Doping only moves the Fermi level in the static crystal's bands, which is crude at 10²¹ per cm³. Phonon drag and polarons are left out, and whether the crystal can be so doped or so heated isn't calculated.", "The remaining notes are on the crystal's structure and ground state.", "Nd is calculated as trivalent, with its 4f electrons held in the core, so their moment and levels are left out. Its PAW file is pslibrary's, regenerated with an added f projector that was set by agreement with VASP.", "The gap in r²SCAN is usually too narrow, but the 4f levels that are left out, above all Pr's and Tb's, can really lie inside a wide gap, and make the real one narrower still."], "caution": "Some of these results are doubtful; see the notes after them.", "values": {"net_doping_per_cm3": [1e+18, 1e+19, 1e+20, 1e+21], "seebeck_coefficient_microvolt_per_K": {"300 K": [574, 376, 188, 49], "600 K": [659, 461, 266, 91], "900 K": [703, 505, 308, 122]}, "seebeck_coefficient_with_scattering_by_density_of_states_microvolt_per_K": {"300 K": [522, 326, 144, 39], "600 K": [614, 416, 224, 71], "900 K": [665, 467, 272, 98]}, "seebeck_coefficient_by_axis_microvolt_per_K": {"a": {"300 K": [576, 378, 190, 50], "600 K": [661, 463, 268, 92], "900 K": [705, 507, 310, 123]}, "c": {"300 K": [555, 358, 167, 28], "600 K": [627, 429, 233, 65], "900 K": [671, 473, 276, 99]}}, "conductivity_over_relaxation_time_1e18_per_ohm_m_s": {"300 K": [0.035, 0.35, 3.4, 30], "600 K": [0.033, 0.33, 3.2, 29], "900 K": [0.03, 0.3, 3.0, 27]}, "conductivity_over_relaxation_time_by_axis_1e18_per_ohm_m_s": {"a": {"300 K": [0.048, 0.48, 4.7, 43], "600 K": [0.045, 0.45, 4.5, 41], "900 K": [0.043, 0.43, 4.2, 39]}, "c": {"300 K": [0.0091, 0.091, 0.85, 4.4], "600 K": [0.0069, 0.069, 0.65, 4.2], "900 K": [0.0055, 0.055, 0.53, 3.8]}}, "fermi_level_below_the_valence_band_top_eV": {"300 K": [-0.11, -0.05, 0.03, 0.18], "600 K": [-0.27, -0.15, -0.02, 0.17], "900 K": [-0.45, -0.28, -0.09, 0.15]}, "conductivity_mass_in_electron_masses": {"300 K": [0.81, 0.81, 0.82, 0.94], "600 K": [0.87, 0.87, 0.88, 0.99], "900 K": [0.93, 0.93, 0.94, 1.0]}, "seebeck_mass_in_electron_masses": {"300 K": [1.9, 1.9, 1.9, 1.7], "600 K": [1.8, 1.8, 1.8, 1.6], "900 K": [1.7, 1.7, 1.7, 1.5]}, "highest_power_factor_over_relaxation_time_1e10_W_per_m_K2_s": {"300 K": 13, "600 K": 30, "900 K": 44}, "doping_at_that_power_factor_per_cm3": {"300 K": 2e+20, "600 K": 4e+20, "900 K": 5e+20}, "seebeck_coefficient_at_that_power_factor_microvolt_per_K": {"300 K": 137, "600 K": 159, "900 K": 169}, "gap_of_these_bands_eV": 3.13}, "structure": {"cell": {"a": 4.005, "c": 7.042}, "sites": [["Nd", "2d", "1/3", "2/3", 0.2885], ["O", "2d", "1/3", "2/3", 0.6255], ["Se", "1a", 0, 0, 0]], "relaxed_in": "r²SCAN", "starting_structure": "a measured one from the Crystallography Open Database"}, "ground_state": {"method": "r²SCAN", "program": "our DFT code", "energy_above_hull_meV_per_atom": 0, "magnetic_order_without_4f_moments": "none"}, "notes_on_the_results": {"notes": ["The bands are r²SCAN's, corrected by a fit to HSE06's own levels at 60 k-points. Near the edges the fit misses a point that is left out of it by about 2 meV, on average.", "The bands have a gap of 3.13 eV, against a gap of 2.51 eV in r²SCAN. The 4f electrons of Nd are held in the core. That leaves out their moments, which would scatter the carriers, and their levels, which may lie in the gap and trap them.", "Within 0.3 eV of their top, the valence bands have maxima at A (one valley, shared by 2 bands). Valleys with a barrier of under 15 meV between them count as one.", "These bands leave out spin–orbit coupling, which our DFT code can't give with the PAW files that we made to hold 4f in the core. It would change the coefficient wherever it splits or moves a band's edge, and may well split the holes', which several bands share. In VASP's r²SCAN, the bands have a gap of 2.37 eV with it, and a gap of 2.52 eV without.", "The remaining notes are on the crystal's structure and ground state.", "Learned potentials relaxed some other structures of this formula and put them higher, and DFT didn't calculate them, so one may still be lower."]}, "run_times": {"this_property": ["Our DFT code, r²SCAN single point with band energies, 5 runs (5 atoms, 144 k-points): from 6 s (bands at 12 k-points) to 10 s (bands at 96 k-points) on 4 vCPUs (Intel Xeon), summing to 41 s.", "Gaussian-process model of a hybrid's correction to the bands, 3 runs: 1 s each on 4 vCPUs (AMD EPYC), summing to 3 s.", "Our DFT code, HSE06 single point with band energies, 2 runs (5 atoms, 75 k-points, light settings): 2.0 min (bands at 20 k-points) and 2.9 min (bands at 28 k-points) on 16 vCPUs (Intel Xeon).", "BoltzTraP2, band interpolation and Boltzmann transport (5 atoms, 4 bands, 222 irreducible k-points): 5 s on 4 vCPUs (AMD EPYC).", "BoltzTraP2, band interpolation and search for valleys (5 atoms, 4 bands, 222 irreducible k-points): 3 s on 4 vCPUs (AMD EPYC).", "Together these used 81 vCPU-minutes."]}}